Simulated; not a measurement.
{"formula": "La2YBi3", "space_group": "Immm", "property": "Bader charges", "method": {"name": "r²SCAN+rVV10, with Bader's analysis of the density", "program": "our DFT code", "known_error": "In our tests on over 100 crystals, our DFT code's and VASP's mean charges of an element differed by 0.01 e in the median, and by about 0.3 e at most, in perchlorates, where our DFT code's match a calculation with all the electrons."}, "notes": ["A Bader charge is not an oxidation state: in a salt it's usually smaller, and in an alloy it also counts how the atoms share the space.", "Our own script averages the atoms' charges, and gives any maximum of the density on a bond between two like atoms of a non-metal or metalloid to those atoms.", "Electrons between the atoms, as in an electride, count as an atom's unless the density has a maximum there.", "The values leave out spin–orbit coupling."], "caution": "The crystal's structure or ground state is in some doubt; see the notes after the results.", "structure": {"cell": {"a": 4.609, "b": 6.534, "c": 13.803}, "sites": [["La", "4i", 0, 0, 0.3318], ["Y", "2a", 0, 0, 0], ["Bi", "2d", 0.5, 0, 0.5], ["Bi", "4j", 0.5, 0, 0.1598]], "relaxed_in": "r²SCAN+rVV10", "starting_structure": "a calculated one from the Alexandria database"}, "values": {"mean_charges_e": {"La": 1.55, "Y": 1.71, "Bi": -1.6}, "mean_basin_volumes_Å3": {"La": 24.7, "Y": 18.4, "Bi": 46.7}}, "ground_state": {"method": "r²SCAN+rVV10", "program": "our DFT code", "energy_above_hull_meV_per_atom": 14, "magnetic_order": "none"}, "notes_on_the_results": {"notes": ["The remaining notes are on the crystal's structure and ground state.", "Another structure of this formula, one from OQMD in space group P-3m1, lies 9 meV per atom below the crystal.", "Spin–orbit coupling takes the ground state's density of states at the Fermi level from 0.10 to 0.16 per eV per atom."]}, "run_times": {"this_property": ["Our DFT code, r²SCAN+rVV10 single point with Bader charges (6 atoms, 480 k-points): 56 s on 4 vCPUs (Intel Xeon)."]}}